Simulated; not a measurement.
{"material": "amorphous SiO₂/largely crystalline HfO₂ with an oxide layer of 50% Ca and 50% Sc", "family": "dipole layers between amorphous silica and largely crystalline hafnia", "design": {"dopant": "Sc", "codopant": "Ca", "share": 50}, "added_cations_1e14_per_cm2": {"Ca": 3.63, "Sc": 3.63}, "method": "Learned potentials made this structure. NEP89 quenched the two films, and PET-MAD relaxed them, and then, with every mass set to 25 u, melted the middle of the stack at 5000 K, held it at 3200 K for 4.5 ps, cooled it to 1400 K in 9 ps and then to 100 K, and relaxed it. r²SCAN at 500 eV (PAW, Γ point, dipole correction) then relaxed it for up to 12 steps, towards 0.12 eV/Å. Atoms tagged 0 stayed where the potentials put them, and those tagged 2 moved as one body. The undoped stacks' and crystalline oxides' values were calculated beforehand in the DFT code, with the same PAW files. A threshold shift is the vacuum step of a blank, which is the same stack with a layer of HfO₂, less this stack's.", "check_against_measurements": "This method missed its check: for six elements, differences between mean shifts were 0.32 V off, where 0.25 was allowed and predicting no change gives 0.44. That supports a large change's direction, and not its size. The other quantities are unchecked. No measured shift was compared for Ca. Measured with Sc alone, in other stacks: −0.05 V for a whole film of its oxide, with fixed charge taken out (Adachi et al., ECS Transactions 11(4), 157, 2007).", "limits": "There is no silicon channel, gate metal or fixed charge, and the layer was put at the interface by hand. The potentials have no explicit long-range electrostatics. PET-MAD's energies favour large dipoles more than r²SCAN's do, so it probably exaggerates differences between layers. The slab's free faces can set its gap. The melt's height is fixed by an assumed volume for each oxide, which the added thickness mostly repeats.", "note": "This is one small glass. Its step scatters from glass to glass by 0.6 to 1.2 V, depending on the layer, so only the mean of many is a prediction. A state's shares are as the DFT code divides it among the atoms, and another division would give other shares.", "zero_of_the_shifts": "The blank only adds HfO₂ to HfO₂, which should shift nothing, yet its vacuum step lies 0.26 ± 0.05 V from that of the stack with no layer, for an unknown cause. So the zero of these shifts is unsure by about that much, and those from the blank were mostly more negative than the measured ones.", "threshold_shift_of_all_cells_V": {"mean": -0.496, "standard_error": 0.076, "cells": 128, "mean_from_the_stack_with_no_layer": -0.231}, "r2SCAN": {"vacuum_step_hafnia_less_silica_eV": -0.598, "slab_gap_eV": 4.465, "highest_filled_state_shares": {"Si": 0.0, "O": 0.95, "Hf": 0.05, "Ca": 0.0, "Sc": 0.0}, "lowest_empty_state_shares": {"Si": 0.03, "O": 0.4, "Hf": 0.19, "Ca": 0.03, "Sc": 0.36}, "threshold_shift_V": -1.315, "largest_force_left_eV_per_angstrom": 0.115, "dopants": {"Ca": {"effective_coordination_number": 4.83, "oxygen_bond_angstrom": 2.347, "share_of_its_oxygens_on_Si": 0.7, "share_of_its_oxygens_on_Hf": 0.35}, "Sc": {"effective_coordination_number": 5.02, "oxygen_bond_angstrom": 2.081, "share_of_its_oxygens_on_Si": 0.27, "share_of_its_oxygens_on_Hf": 0.67}}, "Si_O_Si_bridges": 43, "oxygens_on_one_Si": 10, "O_O_bonds": 0}, "structure_from_the_learned_potentials": {"cell_angstrom": [10.5, 10.5, 28.0], "elements": "Si Si O O O O Si Si O Si Si Si O O Si O O O O O Si Si Si O Si Si O O Si Si O Si O O O O O Si Si O O O O O O O O O O O Si O Si O O O Si O O O Si O O O O O O O O Si Si O O O O O O O O Hf Hf O Hf Hf O O Hf O O Hf Hf O O O Hf O O O O O O O Hf O O Hf Hf Hf Hf O O Hf Hf O O O Hf Hf O O O O O O Hf O O Hf Hf O O O O Hf O O Hf O O O Hf O Hf O Ca Sc O Sc O O Ca O Ca O O O O Ca O Sc O Sc", "tags": "010100010111011111010101011000001110111100011011101101011010000110011010122222112222222112211212121211111112222112212221112122121212211111221111111111111111111111", "positions_angstrom": [[0.085, 1.847, 6.074], [1.13, 8.252, 9.136], [5.733, 1.923, 8.736], [1.389, 2.532, 11.002], [9.48, 2.924, 5.442], [9.494, 8.159, 6.013], [8.336, 3.964, 6.069], [0.761, 8.831, 13.238], [6.788, 7.422, 5.784], [3.031, 2.463, 11.079], [6.749, 2.563, 9.819], [2.828, 9.874, 11.363], [6.843, 3.628, 5.495], [3.225, 6.646, 11.471], [4.513, 7.485, 11.022], [3.596, 3.18, 12.354], [5.769, 6.497, 11.385], [9.716, 9.405, 13.098], [8.656, 5.58, 5.965], [7.789, 7.827, 14.114], [0.212, 9.227, 6.365], [0.413, 3.812, 11.072], [4.4, 2.756, 8.341], [10.13, 3.917, 12.516], [8.275, 7.118, 6.445], [8.709, 7.523, 9.597], [1.855, 9.201, 10.247], [4.267, 8.167, 5.002], [3.259, 9.254, 5.752], [3.869, 7.798, 8.121], [1.657, 8.867, 5.641], [5.261, 3.991, 5.756], [8.471, 2.07, 12.755], [8.22, 6.209, 10.525], [0.784, 7.41, 12.43], [4.216, 2.88, 5.13], [4.182, 8.966, 11.678], [7.025, 2.876, 12.726], [6.904, 5.391, 10.969], [3.629, 3.147, 9.692], [1.594, 2.156, 5.524], [10.28, 0.24, 5.878], [2.362, 7.375, 8.548], [4.746, 7.833, 9.463], [1.831, 9.944, 12.673], [8.092, 7.309, 8.066], [8.221, 1.876, 9.456], [3.338, 0.843, 10.984], [8.634, 3.747, 14.617], [3.715, 9.208, 7.323], [9.619, 2.851, 13.702], [8.224, 8.876, 10.245], [5.203, 6.975, 5.681], [6.606, 4.199, 9.877], [8.313, 3.641, 7.65], [7.29, 10.375, 13.887], [8.459, 9.308, 14.266], [0.012, 2.103, 7.675], [10.363, 7.366, 9.612], [4.516, 6.73, 7.121], [3.172, 1.799, 5.801], [5.078, 5.465, 5.056], [3.427, 1.845, 7.412], [1.259, 5.182, 11.184], [9.986, 3.684, 9.731], [3.462, 0.288, 5.245], [4.916, 3.97, 7.368], [6.145, 2.75, 14.068], [6.45, 2.079, 11.366], [9.313, 2.744, 8.543], [1.904, 6.197, 12.266], [0.502, 9.185, 7.983], [5.589, 0.589, 17.123], [4.37, 4.128, 21.185], [1.893, 2.373, 22.943], [4.702, 5.878, 22.997], [9.952, 2.371, 22.997], [1.893, 5.875, 22.943], [2.93, 0.357, 17.328], [9.428, 6.044, 17.343], [3.259, 9.375, 21.47], [7.142, 9.376, 22.941], [5.847, 7.624, 22.571], [0.596, 4.12, 22.572], [4.37, 0.626, 21.186], [1.842, 7.626, 20.984], [0.595, 7.622, 22.571], [5.481, 7.484, 17.354], [0.31, 7.662, 17.211], [0.598, 0.621, 22.573], [8.51, 9.374, 21.47], [2.438, 5.025, 16.824], [5.677, 5.751, 19.073], [9.622, 0.622, 21.185], [6.676, 3.956, 18.924], [7.092, 7.621, 20.984], [0.489, 9.421, 19.036], [1.893, 9.373, 22.943], [8.248, 9.386, 19.372], [7.144, 5.877, 22.944], [0.246, 1.995, 14.372], [3.04, 9.28, 19.316], [1.459, 4.261, 18.788], [5.652, 2.228, 19.121], [8.229, 2.371, 19.418], [1.621, 7.681, 18.873], [4.268, 5.797, 17.537], [3.259, 5.877, 21.47], [5.845, 0.624, 22.572], [4.701, 9.374, 22.997], [7.14, 2.373, 22.942], [4.334, 9.311, 17.492], [9.474, 9.472, 17.597], [9.953, 5.872, 22.994], [1.842, 4.124, 20.987], [5.127, 5.708, 15.361], [8.509, 2.371, 21.471], [8.51, 5.872, 21.469], [4.699, 2.378, 22.998], [5.723, 9.342, 18.992], [2.911, 2.502, 19.04], [7.738, 5.86, 15.959], [9.62, 4.12, 21.186], [0.439, 2.411, 19.193], [3.259, 2.376, 21.47], [7.092, 0.624, 20.985], [10.353, 4.144, 17.438], [5.844, 4.126, 22.573], [9.47, 2.347, 17.789], [7.09, 4.126, 20.987], [8.212, 5.822, 19.159], [1.842, 0.626, 20.985], [9.62, 7.623, 21.183], [6.885, 7.533, 18.918], [10.379, 5.972, 15.443], [2.999, 5.847, 19.257], [6.844, 0.571, 18.895], [7.761, 3.517, 17.275], [4.371, 7.626, 21.183], [9.952, 9.372, 22.996], [1.617, 0.67, 18.858], [0.43, 5.985, 19.047], [1.63, 6.722, 15.641], [8.187, 7.831, 17.402], [1.691, 0.622, 15.307], [4.245, 2.11, 17.507], [4.992, 9.196, 15.472], [6.827, 4.163, 15.659], [8.252, 0.654, 17.475], [7.196, 4.505, 12.346], [8.978, 5.867, 13.761], [5.176, 3.957, 17.248], [8.095, 0.049, 11.552], [9.275, 9.552, 15.6], [3.942, 1.814, 15.395], [0.289, 0.776, 17.24], [2.927, 7.632, 17.161], [3.763, 3.902, 14.358], [2.247, 5.798, 13.814], [5.568, 0.573, 15.065], [1.332, 8.576, 14.729], [6.307, 7.325, 15.483]]}, "structure_after_r2SCAN": {"cell_angstrom": [10.5, 10.5, 28.0], "elements": "Si Si O O O O Si Si O Si Si Si O O Si O O O O O Si Si Si O Si Si O O Si Si O Si O O O O O Si Si O O O O O O O O O O O Si O Si O O O Si O O O Si O O O O O O O O Si Si O O O O O O O O Hf Hf O Hf Hf O O Hf O O Hf Hf O O O Hf O O O O O O O Hf O O Hf Hf Hf Hf O O Hf Hf O O O Hf Hf O O O O O O Hf O O Hf Hf O O O O Hf O O Hf O O O Hf O Hf O Ca Sc O Sc O O Ca O Ca O O O O Ca O Sc O Sc", "tags": "010100010111011111010101011000001110111100011011101101011010000110011010122222112222222112211212121211111112222112212221112122121212211111221111111111111111111111", "positions_angstrom": [[0.085, 1.847, 6.074], [1.135, 8.246, 9.128], [5.733, 1.923, 8.736], [1.421, 2.376, 10.888], [9.48, 2.924, 5.442], [9.494, 8.159, 6.013], [8.336, 3.964, 6.069], [0.883, 8.649, 13.127], [6.788, 7.422, 5.784], [3.061, 2.363, 11.034], [6.772, 2.524, 9.796], [2.898, 9.803, 11.331], [6.843, 3.628, 5.495], [3.36, 6.51, 11.298], [4.617, 7.424, 10.961], [3.589, 3.066, 12.321], [5.887, 6.464, 11.334], [9.844, 9.199, 12.924], [8.656, 5.58, 5.965], [7.861, 7.603, 13.84], [0.212, 9.227, 6.365], [0.512, 3.705, 10.992], [4.4, 2.756, 8.341], [10.3, 3.803, 12.462], [8.275, 7.118, 6.445], [8.737, 7.453, 9.584], [1.873, 9.197, 10.226], [4.267, 8.167, 5.002], [3.259, 9.254, 5.752], [3.869, 7.798, 8.121], [1.657, 8.867, 5.641], [5.261, 3.991, 5.756], [8.625, 1.961, 12.562], [8.31, 6.11, 10.481], [0.972, 7.281, 12.25], [4.216, 2.88, 5.13], [4.229, 8.869, 11.658], [7.175, 2.76, 12.655], [6.987, 5.324, 10.945], [3.638, 3.132, 9.689], [1.594, 2.156, 5.524], [10.28, 0.24, 5.878], [2.362, 7.375, 8.548], [4.807, 7.844, 9.416], [1.938, 9.84, 12.663], [8.092, 7.309, 8.066], [8.234, 1.835, 9.406], [3.432, 0.758, 10.941], [8.754, 3.514, 14.468], [3.715, 9.208, 7.323], [9.778, 2.663, 13.571], [8.215, 8.781, 10.233], [5.203, 6.975, 5.681], [6.64, 4.155, 9.854], [8.313, 3.641, 7.65], [7.444, 10.182, 13.697], [8.567, 9.054, 14.048], [0.012, 2.103, 7.675], [10.386, 7.335, 9.583], [4.516, 6.73, 7.121], [3.172, 1.799, 5.801], [5.078, 5.465, 5.056], [3.427, 1.845, 7.412], [1.396, 5.043, 11.028], [9.996, 3.651, 9.723], [3.462, 0.288, 5.245], [4.916, 3.97, 7.368], [6.289, 2.539, 13.97], [6.505, 2.008, 11.324], [9.313, 2.744, 8.543], [2.059, 6.046, 12.105], [0.502, 9.185, 7.983], [5.781, 0.26, 16.9], [4.586, 3.772, 20.952], [2.109, 2.017, 22.71], [4.918, 5.522, 22.764], [10.168, 2.015, 22.764], [2.109, 5.52, 22.711], [3.13, 0.025, 17.126], [9.616, 5.688, 17.141], [3.475, 9.019, 21.237], [7.358, 9.021, 22.708], [6.063, 7.268, 22.338], [0.812, 3.764, 22.34], [4.586, 0.27, 20.953], [2.058, 7.27, 20.751], [0.811, 7.266, 22.338], [5.69, 7.179, 17.126], [0.507, 7.318, 17.012], [0.814, 0.265, 22.34], [8.726, 9.018, 21.237], [2.641, 4.7, 16.558], [5.875, 5.425, 18.836], [9.838, 0.267, 20.952], [6.871, 3.627, 18.72], [7.308, 7.266, 20.751], [0.699, 9.084, 18.819], [2.109, 9.017, 22.71], [8.457, 9.064, 19.14], [7.36, 5.521, 22.711], [0.382, 1.763, 14.211], [3.259, 8.913, 19.084], [1.654, 3.915, 18.564], [5.846, 1.887, 18.898], [8.424, 2.027, 19.181], [1.824, 7.344, 18.662], [4.465, 5.493, 17.316], [3.474, 5.522, 21.237], [6.061, 0.268, 22.339], [4.917, 9.018, 22.764], [7.356, 2.017, 22.709], [4.532, 8.988, 17.298], [9.669, 9.133, 17.389], [10.169, 5.516, 22.762], [2.058, 3.769, 20.754], [5.231, 5.428, 15.174], [8.725, 2.015, 21.238], [8.725, 5.516, 21.237], [4.915, 2.022, 22.765], [5.934, 9.013, 18.776], [3.102, 2.166, 18.81], [7.859, 5.632, 15.706], [9.836, 3.764, 20.953], [0.625, 2.063, 18.972], [3.475, 2.021, 21.237], [7.308, 0.268, 20.753], [10.585, 3.79, 17.201], [6.06, 3.77, 22.34], [9.668, 2.014, 17.562], [7.305, 3.77, 20.754], [8.406, 5.455, 18.946], [2.058, 0.271, 20.752], [9.836, 7.267, 20.95], [7.088, 7.195, 18.694], [10.556, 5.643, 15.253], [3.195, 5.496, 19.023], [7.053, 0.243, 18.67], [7.985, 3.264, 17.076], [4.587, 7.27, 20.95], [10.168, 9.016, 22.764], [1.8, 0.336, 18.635], [0.625, 5.638, 18.816], [1.79, 6.446, 15.462], [8.434, 7.47, 17.245], [1.904, 0.388, 15.107], [4.442, 1.782, 17.308], [5.138, 8.896, 15.236], [6.96, 3.91, 15.505], [8.447, 0.33, 17.241], [7.293, 4.407, 12.302], [9.093, 5.66, 13.638], [5.367, 3.629, 17.021], [8.193, -0.017, 11.448], [9.364, 9.184, 15.404], [4.079, 1.503, 15.201], [0.488, 0.437, 17.01], [3.132, 7.303, 16.943], [3.823, 3.675, 14.343], [2.411, 5.626, 13.632], [5.7, 0.28, 14.859], [1.449, 8.326, 14.6], [6.392, 7.05, 15.213]]}, "run_times": ["melt and quench of 2 cells with the learned potential PET-MAD, 64 runs (162 atoms): 2,606 to 8,072 s each on 4 vCPUs (AMD EPYC, Intel Xeon).", "r²SCAN relaxation, 128 runs (162 atoms): 84 to 991 s each on 16 vCPUs (AMD EPYC, Intel Xeon).", "HSE06 single point, 4 runs (162 atoms): 425 to 813 s each on 16 vCPUs (AMD EPYC, Intel Xeon)."]}